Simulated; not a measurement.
{"formula": "CsLi2CeBr6", "space_group": "R-3", "property": "magnetic ground state among collinear orders", "method": {"name": "r²SCAN+U (U = 1 eV on Ce)", "program": "dft", "known_error": "On oxides and halides of Ce and uranium we have tested it on only two measured magnets, which are too few to give its error."}, "notes": ["The moments are spins alone, and a site's is that within a sphere whose radius is about 0.4 of its atom's shortest bond.", "The electrons with a U may settle in several states, and this is the lowest that a search found in this cell. The moment on Ce is the spin alone, without the orbital moment, which opposes the spin and is usually larger.", "In our tests on UO₂, CeO₂ and CeF₃, the gap in r²SCAN+U was about 1 to 3 eV too narrow (against the measured gaps in Chen and Kaltsoyannis, J. Phys. Chem. C 126, 11426, 2022; Lukens et al., Chemical Science, 2023; and Itoh et al., Journal of Luminescence, 2009)."], "caution": "Some of these results are doubtful; see the notes after them.", "values": {"magnetic_order": "ferromagnetic", "kind_of_order_is_decided_in_this_method": false, "net_moment_μB_per_formula_unit": 1.0, "magnetisation_T": 0.031, "site_moments_μB": {"Ce": 1.01}}, "structure": {"cell": {"a": 7.099, "c": 26.252}, "sites": [["Cs", "3a", 0, 0, 0], ["Li", "6c", 0, 0, 0.1697], ["Ce", "3b", 0, 0, 0.5], ["Br", "18f", 0.0014, 0.3474, 0.4403]], "relaxed_in": "r²SCAN+U (U = 1 eV on Ce)", "starting_structure": "a calculated one from the Alexandria database"}, "ground_state": {"method": "r²SCAN+U", "program": "dft", "energy_above_hull_meV_per_atom": 32}, "notes_on_the_results": {"notes": ["The magnetic order is undecided, since the lowest states are too close to rank with confidence. One of them has opposed spins and no net moment, and the values are for another. The spins lie 7.1 Å or more apart and hardly couple, so they would be paramagnetic at all but the lowest temperatures.", "This is the lowest state found from five collinear starts. With the full k-points, and relaxed only where that promised a gain, the best other state, in which the share of Ce–Ce pairs that are opposed is none at 7.10 Å and all at 9.66 Å, lies within 0.1 meV per Ce of it."]}}